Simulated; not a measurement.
{"subject": "cubic SrTiO₃ with Hf on 3.7% of the Ti sites (6.2×10²⁰ cm⁻³)", "series": ["Dopants on 3.7% of the Ti sites of cubic SrTiO₃ (6.2×10²⁰ cm⁻³)", "Hf on Ti in cubic SrTiO₃"], "host": {"name": "cubic SrTiO₃", "space_group": "Pm-3m", "conventional_vectors_ang": {"a": [3.907, 0.0, 0.0], "b": [0.0, 3.907, 0.0], "c": [0.0, 0.0, 3.907]}, "about": "Its lattice was relaxed beforehand in our DFT code, with r²SCAN. It's kept cubic, as at room temperature, though its octahedra would turn at 0 K.", "conduction_edge_at": "Γ", "valence_edge_at": "R"}, "cell": {"about": "One neutral dopant in a periodic cell with the undoped lattice, so the dopants form an ordered array, all of them substitutional, with no pairs, clusters or compensating defects. It doesn't show whether so much can be dissolved, or how much of it would be active in a real sample. In particular, one neutral dopant can't form a negative DX centre by taking another's electron.", "formula": "Sr27Ti26O81Hf", "nearest_dopants_apart_ang": 11.7, "vectors_ang": [[11.72, 0.0, 0.0], [0.0, 11.72, 0.0], [0.0, 0.0, 11.72]]}, "structure": {"method": "r²SCAN in VASP 6.6.1 (our patched build), on a k-mesh of 3×3×3, through Γ, with our own optimiser. PBEsol first relaxed 6 starts with no symmetry in a cell of 80 atoms: the dopant on its site, with its neighbours moved out or in, with a bond broken in either of two ways, and shaken. r²SCAN then relaxed the lowest few there, each with the symmetry that it nearly had, and the best once more with no symmetry and a bond stretched. The lowest, and up to three others that might be lower at this concentration, were then relaxed in this cell. A form with less symmetry is taken only if it's lower by about 0.03 eV. In r²SCAN, a dopant whose valence differs from the replaced atom's began with a moment, and unless one is given lost it, or was lower without it. A hybrid's own relaxation, which wasn't run, might trap a carrier that this leaves free.", "site": "Ti site, beside 6 O", "point_group": "m-3m", "keeps_the_site's_symmetry": true, "dopant's_move_ang": 0.0, "bonds_ang": ["O 2.021", "O 2.021", "O 2.021", "O 2.021", "O 2.021", "O 2.021"], "the_replaced_atom's_bonds_ang": ["O 1.953", "O 1.953", "O 1.953", "O 1.953", "O 1.953", "O 1.953"], "atoms_near_the_dopant_ang": ["Hf 0.000 0.000 0.000", "O -2.021 0.000 0.000", "O 0.000 -2.021 0.000", "O 0.000 0.000 -2.021", "O 0.000 0.000 2.021", "O 0.000 2.021 0.000", "O 2.021 0.000 0.000", "Sr -1.981 -1.981 -1.981", "Sr -1.981 -1.981 1.981", "Sr -1.981 1.981 -1.981", "Sr -1.981 1.981 1.981", "Sr 1.981 -1.981 -1.981", "Sr 1.981 -1.981 1.981", "Sr 1.981 1.981 -1.981", "Sr 1.981 1.981 1.981", "Ti 0.000 0.000 3.929", "Ti 0.000 0.000 -3.929", "Ti 0.000 3.929 0.000", "Ti 0.000 -3.929 0.000", "Ti 3.929 0.000 0.000", "Ti -3.929 0.000 0.000"], "notes": ["Some starts went lower by distorting the host throughout the cell, and those forms weren't taken."]}, "lattice_strain": {"method": "r²SCAN in VASP 6.6.1 (our patched build): the doped cell's stress, less the undoped cell's and corrected for the plane waves' cutoff and the forces left on its atoms, over the host's stiffness. This is the strain that would free the cell, to first order, averaged over the dopant's orientations. It includes the free carriers' own effect. The bands below are at the undoped lattice, and the gap's further change is the undoped host's under this strain, in r²SCAN.", "known_error": "Against measured lattices, for 17 dopants in Si, Ge, diamond, GaAs, GaSb and two oxides, the median error in the strain over the dopants' density was 0.25 Å³, or 9%, with every sign right, which passed our check. In those oxides, Nb's in SrTiO₃ was 1% too large, and Sn's in In₂O₃ 37% too small. It has no layered host.", "mean_linear_strain_percent": 0.192, "linear_strain_over_the_dopants'_density_ang3": 3.09, "gap's_further_change_eV": -0.013}, "bands": {"method": "Each method is a self-consistent run in VASP 6.6.1 (our patched build) on the structure above, with a Gaussian smearing of 0.08 eV and no spin–orbit coupling. Our own script unfolds its orbitals by projecting them on the host's Bloch states. A doped cell's band edge is where most of the weight of the host's edge state has gone, so the dopant's own states may lie in the gap beyond it. Where the dopant splits degenerate states, an edge or valley is the mean of those that fold onto one k-point of the cell. Changes are from the same cell with no dopant, and an edge's own shift is against the mean potential at the cores of the host's atoms beyond the dopant's neighbours. A share on an atom is that of the weight within all the atoms' spheres. Carriers count as free where over half of their orbital (or 35%, if that gives a whole number of them) lies on the host's few states nearest the edge, or nearly all on its nearest dozen, and the edge itself holds some. Two filled orbitals that share one such state evenly count as one. The plane waves reach 430 eV, with the PAW files Hf_pv, O_GW, Sr_sv and Ti_sv. The array folds host states near the conduction edge onto each other, and the dopant's self-consistent potential mixes them. The scattering potential is the root-mean-square matrix element between those that first become nearly level, about 0.04 eV from the edge and 0.54 Å⁻¹ apart, times the cell's volume. Where a second band is nearly level at the same wavevector, the mean includes the element with it too, which may be zero by symmetry. In the Born approximation the rate of scattering between them goes as its square. It isn't a mobility, and says nothing of scattering between other states. It's left out where the dopant mixes them strongly with further levels.", "known_error": "For 11 isovalent dopants in tetrahedral hosts and In₂O₃, HSE06's change of gap, with the lattice free, always had the measured sign, and a median error of 0.02 eV, or 18% (15 to 34% in the meta-GGAs). It missed our check on the differences between one host's dopants. In our tests on F in ZnO and Al in Si, a cutoff of 620 eV with finer grids moved the meta-GGAs' change of gap, Fermi level and mass by at most 1%. For Al in 54 atoms of Si, a finer k-mesh moved HSE06's by 3%, 1% and under 1%. The array's shape matters. For 147 dopants in two shapes of cell, scaled to one concentration, r²SCAN's change of gap differed by a median of 0.012 eV (28% of it), and for one in ten by over 0.04 eV, or more than its own size.", "r²SCAN, a meta-GGA": {"k_mesh": "4×4×4, shifted off Γ", "spin": "It was run without spin.", "outcome": "It gives no free carriers.", "undoped_gap_eV": 2.279, "gap_change_eV": 0.034, "conduction_edge": {"shift_eV": 0.02, "weight_kept_percent": 89, "on_the_dopant_percent": 0.3, "split_between": [{"shift_eV": 0.02, "weight_percent": 89}, {"shift_eV": 0.233, "weight_percent": 10}]}, "valence_edge": {"shift_eV": -0.015, "weight_kept_percent": 100, "on_the_dopant_percent": 0.0}, "gap_between_the_cell's_filled_and_empty_bands_at_the_k_points_run_eV": 2.313, "conduction_band_at_the_level_that_one_electron_for_each_dopant_would_reach": {"slope_over_the_undoped_band's": 1.01, "at_each_pair_of_k_points": [0.99, 1.01, 1.01, 1.01], "with_only_the_seven_nearest_put_down_to_the_array": 1.01, "with_the_array's_own_slowing": 0.99, "weight_kept_percent": 83, "on_the_dopant_percent": 0.2, "on_the_replaced_atom_when_undoped_percent": 3.6}, "scattering_potential_for_electrons_eV_ang3": 44.0}, "TASK, a meta-GGA made for band gaps": {"k_mesh": "4×4×4, shifted off Γ", "spin": "It was run without spin.", "outcome": "It gives no free carriers.", "undoped_gap_eV": 2.708, "gap_change_eV": 0.035, "conduction_edge": {"shift_eV": 0.022, "weight_kept_percent": 87, "on_the_dopant_percent": 0.2, "split_between": [{"shift_eV": 0.022, "weight_percent": 87}, {"shift_eV": 0.226, "weight_percent": 12}]}, "valence_edge": {"shift_eV": -0.013, "weight_kept_percent": 100, "on_the_dopant_percent": 0.0}, "gap_between_the_cell's_filled_and_empty_bands_at_the_k_points_run_eV": 2.738, "conduction_band_at_the_level_that_one_electron_for_each_dopant_would_reach": {"slope_over_the_undoped_band's": 1.02, "at_each_pair_of_k_points": [1.0, 1.03, 1.03, 0.99], "with_only_the_seven_nearest_put_down_to_the_array": 1.01, "with_the_array's_own_slowing": 1.0, "weight_kept_percent": 80, "on_the_dopant_percent": 0.1, "on_the_replaced_atom_when_undoped_percent": 3.6}}, "LAK, a meta-GGA made for gaps and bonding": {"k_mesh": "4×4×4, shifted off Γ", "spin": "It was run without spin.", "outcome": "It gives no free carriers.", "undoped_gap_eV": 2.488, "gap_change_eV": 0.036, "conduction_edge": {"shift_eV": 0.021, "weight_kept_percent": 89, "on_the_dopant_percent": 0.2, "split_between": [{"shift_eV": 0.021, "weight_percent": 89}, {"shift_eV": 0.239, "weight_percent": 10}]}, "valence_edge": {"shift_eV": -0.015, "weight_kept_percent": 100, "on_the_dopant_percent": 0.0}, "gap_between_the_cell's_filled_and_empty_bands_at_the_k_points_run_eV": 2.523, "conduction_band_at_the_level_that_one_electron_for_each_dopant_would_reach": {"slope_over_the_undoped_band's": 1.01, "at_each_pair_of_k_points": [0.99, 1.01, 1.01, 1.01], "with_only_the_seven_nearest_put_down_to_the_array": 1.01, "with_the_array's_own_slowing": 0.99, "weight_kept_percent": 82, "on_the_dopant_percent": 0.2, "on_the_replaced_atom_when_undoped_percent": 3.6}}, "no_result": {"HSE06": "It wasn't run in this cell."}, "agreement": "The methods agree on the number of free carriers. At the undoped lattice the gap widens in r²SCAN, TASK and LAK."}, "run_times": ["PBEsol relaxation of a doped cell in VASP, 6 runs (80 atoms): 559 to 1,925 s each on 8 vCPUs (AMD EPYC, Intel Xeon).", "r²SCAN relaxation of a doped cell in VASP (80 atoms): 695 s on 16 vCPUs (Intel Xeon).", "r²SCAN relaxation of a doped cell in VASP, 2 runs (80 to 135 atoms): 1,176 to 6,493 s each on 32 vCPUs (Intel Xeon).", "r²SCAN stress of the doped cell in VASP (135 atoms): 1,073 s on 32 vCPUs (AMD EPYC).", "r²SCAN stress of the undoped cell in VASP (135 atoms): 1,156 s on 32 vCPUs (AMD EPYC).", "r²SCAN bands of the doped cell in VASP (135 atoms): 2,047 s on 32 vCPUs (AMD EPYC).", "r²SCAN bands of the undoped cell in VASP (135 atoms): 1,382 s on 32 vCPUs (AMD EPYC).", "TASK bands of the doped cell in VASP (135 atoms): 1,854 s on 32 vCPUs (Intel Xeon).", "TASK bands of the undoped cell in VASP (135 atoms): 2,376 s on 32 vCPUs (AMD EPYC).", "LAK bands of the doped cell in VASP (135 atoms): 1,721 s on 32 vCPUs (Intel Xeon).", "LAK bands of the undoped cell in VASP (135 atoms): 1,164 s on 32 vCPUs (AMD EPYC)."]}